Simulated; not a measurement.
{"formula": "Ba3Cu2", "space_group": "P4/mbm", "property": "relaxed structure and formation energy", "method": {"name": "r²SCAN", "program": "dft", "known_error": "On alloys and other crystals with few anions or none in our tests, it missed measured formation enthalpies by 0.05 eV per atom and volumes by 1.5% on average. Its competing phases and elements may have used any of our builds. Put on one zero, their energies agreed within 0.13 meV per atom in nine of ten, but about one magnetic run in fifty ended in another state."}, "notes": ["A learned potential took the relaxation's first steps, and DFT finished it. No distortion of lower symmetry was looked for, except any that an order of spins or orbitals brings, so the crystal may be unstable against one.", "The hull is built from a list of measured and predicted phases of these elements, in the same method. Most of those were relaxed by a learned potential and then loosely by DFT, which in a few left the potential's cell as it was.", "In our tests the cohesive energies of 22 transition metals missed by 0.4 eV per atom on average, and a compound carries its elements' errors in proportion.", "The states at the Fermi level are averaged over about 0.1 eV.", "A label such as Ba1 counts that element's sites, in the structure's order.", "The formation energy is relative to bcc Ba and fcc Cu."], "caution": "Some of these results are doubtful; see the notes after them.", "structure": {"cell": {"a": 8.639, "c": 4.894}, "sites": [["Ba", "2a", 0, 0, 0], ["Ba", "4h", 0.1665, 0.6665, 0.5], ["Cu", "4g", 0.3998, 0.8998, 0]], "relaxed_in": "r²SCAN", "before_relaxation": {"source": "a calculated one from the Open Quantum Materials Database", "space_group": "P4/mbm", "cell": {"a": 8.672, "c": 4.84}, "sites": [["Ba", "2a", 0, 0, 0], ["Ba", "4h", 0.1659, 0.6659, 0.5], ["Cu", "4g", 0.3965, 0.8965, 0]]}}, "values": {"formation_energy_eV_per_atom": 0.051, "energy_above_hull_meV_per_atom": 82, "cohesive_energy_eV_per_atom": 2.73, "band_gap_eV": 0.0, "states_at_fermi_level_per_eV_per_atom": 0.57, "unenhanced_sommerfeld_coefficient_mJ_per_K2_per_mol_of_atoms": 1.35, "density_g_per_cm3": 4.9, "volume_Å3_per_atom": 36.53, "magnetic_order": "none", "dimensions_of_bonding": 3, "is_polar": false, "nearest_neighbours_Å": {"Cu–Cu": 2.45, "Ba–Cu": 3.41}, "neighbours": {"Ba1": "4 Cu at 3.56 Å and 8 Ba at 4.04 Å [distorted cuboctahedron]", "Ba2": "6 Cu (4 at 3.41 and 2 at 3.76 Å) and 5 Ba (4 at 4.04 and 1 at 4.07 Å)", "Cu": "1 Cu at 2.45 Å and 8 Ba (4 at 3.41, 2 at 3.56 and 2 at 3.76 Å)"}, "energy_above_that_mixture_meV_per_atom": 82}, "notes_on_the_results": {"notes": ["Another structure of this formula, one built by analogy with a form of Ba₃Ag₂, in space group R-3, lies 11 meV per atom below the crystal. That structure has a formation energy of 0.040 eV per atom and 38.9 Å³ per atom, and is listed with 15 atoms in its primitive cell. On its own mesh of k-points, that structure's gap is zero in r²SCAN.", "No lower state came from starting with parallel spins. The first, coarse run had moments, which died in the relaxation."]}, "run_times": {"relaxation_and_ground_state": ["The learned potential PET-MAD, first guess at the structure, which DFT may not use (10 atoms): 11 s on 4 vCPUs (AMD EPYC).", "r²SCAN single point, 4 runs (10 atoms): from 12 s (80 k-points, light settings) to 26 s (80 k-points, spin-polarised, light settings) on 4 vCPUs (Intel Xeon), summing to 72 s.", "r²SCAN relaxation, 3 runs (10 atoms): from 15 s (250 k-points, 2 steps) to 27 s (108 k-points, spin-polarised, 5 steps) on 16 vCPUs (Intel Xeon), summing to 67 s.", "r²SCAN single point with band energies (10 atoms, 128 k-points, bands at 74 k-points): 24 s on 16 vCPUs (Intel Xeon).", "Together these used 30 vCPU-minutes."]}}